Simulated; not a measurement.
{"formula": "La5Pt6", "space_group": "Cmmm", "property": "electric field gradients and quadrupole couplings", "method": {"name": "r²SCAN", "program": "dft", "known_error": "These runs use's own PAW data, which differ from the ground state's."}, "notes": ["The gradients are for atoms at rest. Vzz is the tensor's principal value of largest size. A coupling is the size of eQVzz/h, for the isotope's tabulated quadrupole moment Q (Stone, IAEA, INDC(NDS)-0833, 2021). A site's number counts its element's sites in the structure's order.", "Spin–orbit coupling is left out, which can move the gradients at and beside Pt. In our tests it moved some heavy elements' by next to nothing, and Bi's in Bi₂Se₃ by over half."], "caution": "Some of these results are doubtful; see the notes after them.", "values": {"sites": {"La1": {"Vzz_1e21_V_per_m2": 8.41, "asymmetry": 0.22, "isotope": "139La", "quadrupole_coupling_size_MHz": 41.9, "highest_NQR_line_MHz": 8.93}, "La2": {"Vzz_1e21_V_per_m2": -3.85, "asymmetry": 0.14, "isotope": "139La", "quadrupole_coupling_size_MHz": 19.2, "highest_NQR_line_MHz": 4.1}, "La3": {"Vzz_1e21_V_per_m2": -1.83, "asymmetry": 0.14, "isotope": "139La", "quadrupole_coupling_size_MHz": 9.12, "highest_NQR_line_MHz": 1.95}, "Pt1": {"Vzz_1e21_V_per_m2": -19.9, "asymmetry": 0.92, "Vzz_axis": "along b (towards a neighbouring La)"}, "Pt2": {"Vzz_1e21_V_per_m2": 26.8, "asymmetry": 0.66, "Vzz_axis": "along c"}, "Pt3": {"Vzz_1e21_V_per_m2": 29.1, "asymmetry": 0.71, "Vzz_axis": "along c"}}}, "structure": {"cell": {"a": 4.3, "b": 31.41, "c": 4.034}, "sites": [["La", "2a", 0, 0, 0], ["La", "4i", 0, 0.3847, 0], ["La", "4j", 0, 0.199, 0.5], ["Pt", "4i", 0, 0.2833, 0], ["Pt", "4j", 0, 0.1012, 0.5], ["Pt", "4j", 0, 0.4579, 0.5]], "relaxed_in": "r²SCAN", "starting_structure": "a calculated one from the Alexandria database"}, "ground_state": {"method": "r²SCAN", "program": "dft", "energy_above_hull_meV_per_atom": 14, "magnetic_order": "none"}, "notes_on_the_results": {"notes": ["By Löwdin's projections in the DFT code, Pt1's d orbitals hold 9.03 electrons, and dxy + dx²−y² − (dxz + dyz)/2 − dz² is −0.02, with z along the axis of Vzz; Pt2's d orbitals hold 9.01 electrons, and dxy + dx²−y² − (dxz + dyz)/2 − dz² is −0.02, with z along the axis of Vzz; Pt3's d orbitals hold 9.09 electrons, and dxy + dx²−y² − (dxz + dyz)/2 − dz² is −0.02, with z along the axis of Vzz. These counts move charge from anions to cations, so they compare only between sites with like neighbours, and to about 0.03 electron. A positive imbalance makes Vzz more positive, but uneven p orbitals, which aren't counted, often outweigh it.", "The gradient at Pt1, Pt2 and Pt3 is what is left of large parts that cancel.", "At La1, La2 and La3, a coarser mesh of k-points may change the gradient by up to a quarter, or by 0.04 × 10²¹ V/m² where it is small.", "We haven't compared a gradient at Pt1, Pt2 and Pt3 with measurement, so the known error doesn't cover it.", "Where the asymmetry is near 1, Vzz's sign and axis say little."]}, "run_times": {"this_property": ["r²SCAN single point with electric field gradients (11 atoms, 720 k-points): 3.7 min on 4 vCPUs (Intel Xeon).", "r²SCAN single point with electric field gradients on a coarser k-mesh as a check (11 atoms, 324 k-points): 42 s on 4 vCPUs (Intel Xeon).", "r²SCAN single point (11 atoms, 324 k-points): 48 s on 4 vCPUs (AMD EPYC).", "Together these used 21 vCPU-minutes."]}}